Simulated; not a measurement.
{"formula": "Ca3Au2Zn2As4", "space_group": "P-3m1", "property": "relaxed structure and formation energy", "method": {"name": "r²SCAN", "program": "dft", "known_error": "On compounds other than oxides and halides in our tests, it missed measured formation enthalpies by 0.06 eV per atom and volumes by 1.6% on average. Its competing phases and elements may have used any of our builds. Put on one zero, their energies agreed within 0.13 meV per atom in nine of ten, but about one magnetic run in fifty ended in another state."}, "notes": ["A learned potential took the relaxation's first steps, and DFT finished it. No distortion of lower symmetry was looked for, except any that an order of spins or orbitals brings, so the crystal may be unstable against one.", "The values with spin–orbit coupling rest on a further run, with no atom moved. All the others leave it out.", "The hull is built from a list of measured and predicted phases of these elements, in the same method. Most of those were relaxed by a learned potential and then loosely by DFT, which in a few left the potential's cell as it was.", "In our tests the cohesive energies of 22 transition metals missed by 0.4 eV per atom on average, and a compound carries its elements' errors in proportion.", "A label such as Ca1 counts that element's sites, in the structure's order.", "Our list of phases has no other structure of this formula, so none was compared."], "caution": "Some of these results are doubtful; see the notes after them.", "values": {"formation_energy_eV_per_atom": -0.886, "energy_above_hull_meV_per_atom": 22, "cohesive_energy_eV_per_atom": 3.39, "band_gap_eV": 0.0, "states_at_fermi_level_per_eV_per_atom": 0.03, "unenhanced_sommerfeld_coefficient_mJ_per_K2_per_mol_of_atoms": 0.07, "density_g_per_cm3": 6.49, "volume_Å3_per_atom": 21.96, "magnetic_order": "none", "formation_energy_with_spin_orbit_eV_per_atom": -0.893, "band_gap_with_spin_orbit_eV": 0.0, "states_at_fermi_level_with_spin_orbit_per_eV_per_atom": 0.04, "dimensions_of_bonding": 3, "is_polar": false, "nearest_neighbours_Å": {"Au–As": 2.5, "Zn–As": 2.56, "Ca–As": 3.06}, "neighbours": {"Ca1": "6 As at 3.21 Å and 6 Au at 3.22 Å [CaAs₆ octahedron, angles 85 to 95°]", "Ca2": "6 As (3 at 3.06 and 3 at 3.22 Å) and 3 Au at 3.21 Å [CaAs₆ octahedron, angles 85 to 93°]", "Au": "3 As at 2.50 Å and 6 Ca (3 at 3.21 and 3 at 3.22 Å) [AuAs₃ trigonal plane]", "Zn": "4 As (1 at 2.56 and 3 at 2.60 Å) and 3 Zn at 3.11 Å [ZnAs₄ tetrahedron, angles 106 to 113°]", "As1": "4 Zn (1 at 2.56 and 3 at 2.60 Å) and 3 Ca at 3.06 Å", "As2": "3 Au at 2.50 Å and 6 Ca (3 at 3.21 and 3 at 3.22 Å)"}, "shortest_distances_of_other_pairs_Å": {"Ca–Zn": 3.52}, "lowest_mixture_of_other_formulas": [{"formula": "CaAuAs", "space_group": "P6_3/mmc", "share_of_atoms": 0.545, "formation_energy_eV_per_atom": -0.992, "structure_is_from": "the Materials Project"}, {"formula": "CaZn2As2", "space_group": "P-3m1", "share_of_atoms": 0.455, "formation_energy_eV_per_atom": -0.806, "structure_is_from": "the Materials Project"}], "energy_above_that_mixture_meV_per_atom": 22}, "structure": {"cell": {"a": 4.332, "c": 14.865}, "sites": [["Ca", "1a", 0, 0, 0], ["Ca", "2c", 0, 0, 0.2714], ["Au", "2d", "1/3", "2/3", 0.1365], ["Zn", "2d", "1/3", "2/3", 0.5621], ["As", "2d", "1/3", "2/3", 0.3901], ["As", "2d", "1/3", "2/3", 0.8646]], "relaxed_in": "r²SCAN", "before_relaxation": {"source": "a calculated one, made by putting other elements into a structure from the Materials Project or the Crystallography Open Database and relaxing it with the learned potential PET-OMat", "space_group": "P-3m1", "cell": {"a": 4.378, "c": 14.966}, "sites": [["Ca", "1a", 0, 0, 0], ["Ca", "2c", 0, 0, 0.2718], ["Au", "2d", "1/3", "2/3", 0.1332], ["Zn", "2d", "1/3", "2/3", 0.5627], ["As", "2d", "1/3", "2/3", 0.3899], ["As", "2d", "1/3", "2/3", 0.86]]}}, "notes_on_the_results": {"notes": ["The states at the Fermi level are averaged over about 0.1 eV. Its bands overlap so little that this average may be what gives it most of them, so they and the Sommerfeld coefficient are only rough.", "Through its 6 As, Ca1 shares faces with 2 Ca, edges with 6 Ca and 6 Au, and corners with 12 Ca (Ca–As–Ca 134°) and 6 Au. Through its 6 As, Ca2 shares a face with 1 Ca, edges with 6 Ca, 3 Au and 3 Zn, and corners with 6 Ca (Ca–As–Ca 134°), 3 Au and 6 Zn. Through its 3 As, Au shares edges with 6 Ca, and corners with 6 Ca and 6 Au (Au–As–Au 120°). Through its 4 As, Zn shares edges with 3 Ca and 3 Zn, and corners with 6 Ca and 6 Zn (Zn–As–Zn 113°).", "The formation energy is relative to fcc Ca, fcc Au, hcp Zn and black As (not its usual form).", "No lower state came from starting with parallel spins.", "It has no gap, as the valence and conduction bands overlap, by at least 0.20 eV.", "With spin–orbit coupling it has no gap, as the valence and conduction bands overlap by at least 0.15 eV. Without it there is none, as they overlap by at least 0.20 eV. The two overlaps come from different k-points, so a change in them needn't all be the coupling's.", "Its bands, in r²SCAN, touch or overlap only slightly, and that functional can close a real gap."]}, "run_times": {"relaxation_and_ground_state": ["The learned potential PET-MAD, first guess at the structure, which DFT may not use (11 atoms): 13 s on 4 vCPUs (AMD EPYC).", "r²SCAN single point, 4 runs (11 atoms): from 9 s (192 k-points, light settings) to 15 s (192 k-points, spin-polarised, light settings) on 4 vCPUs (AMD EPYC), summing to 49 s.", "r²SCAN single point (11 atoms, 576 k-points): 10 s on 16 vCPUs (AMD EPYC).", "r²SCAN relaxation (11 atoms, 225 k-points, 4 steps): 9 s on 16 vCPUs (AMD EPYC).", "r²SCAN single point with band energies, 2 runs (11 atoms, 225 k-points): 15 s (bands at 111 k-points) and 33 s (bands at 379 k-points) on 16 vCPUs (AMD EPYC).", "r²SCAN single point with band energies, 2 runs (11 atoms, 225 k-points, bands at 50 k-points): 19 to 22 s each on 4 vCPUs (AMD EPYC).", "r²SCAN single point with density of states (11 atoms, 98 k-points, 784-point k-mesh for the density of states): 8 s on 16 vCPUs (AMD EPYC).", "r²SCAN+SOC single point with density of states (11 atoms, 98 k-points, 784-point k-mesh for the density of states): 33 s on 16 vCPUs (AMD EPYC).", "r²SCAN+SOC single point with band energies (11 atoms, 98 k-points, bands at 8 k-points): 14 s on 16 vCPUs (AMD EPYC).", "Together these used 39 vCPU-minutes."]}}